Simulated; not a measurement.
{"formula": "La5Co2Ag2", "space_group": "Cmce", "property": "a calculation that gave no result", "of": {"calculation": "a calculation of field gradients", "settings": {"element": "Co", "spin_orbit": false}}, "method": {"name": "a calculation of field gradients, for the crystal as relaxed in r²SCAN", "program": "dft"}, "notes": ["The remaining notes are on the crystal's structure and ground state.", "r²SCAN puts the magnetic metals Cr, Fe and Co too low in energy beside many of their compounds, so one that has been made can seem unstable, most of all where that element is among its competing phases.", "r²SCAN can give a metal moments that are too large, or that the real one lacks, and can choose the wrong order."], "structure": {"cell": {"a": 16.334, "b": 7.628, "c": 7.678}, "sites": [["La", "4a", 0, 0, 0], ["La", "16g", 0.1207, 0.169, 0.3305], ["Co", "8f", 0, 0.1371, 0.6327], ["Ag", "8d", 0.2161, 0, 0]], "relaxed_in": "r²SCAN", "starting_structure": "a calculated one from the Alexandria database"}, "ground_state": {"method": "r²SCAN", "program": "dft", "energy_above_hull_meV_per_atom": 115, "magnetic_order": "antiferromagnetic"}, "notes_on_the_results": {"notes": ["The electrons settled in another state when they were calculated again."]}, "run_times": {"this_calculation": ["r²SCAN single point with electric field gradients, 5 runs (18 atoms, spin-polarised): from 5.3 min (200 k-points) to 9.4 min (420 k-points) on 16 vCPUs (Intel Xeon), summing to 36 min."]}}